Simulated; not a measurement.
{"film": "Mo5Si3", "face": "Mo₅Si₃(110)", "precursor": "Mo(N(CH3)2)4", "co_reactants": ["SiCl4", "H2"], "about": "A calculated cycle of thermal atomic layer deposition (ALD), in growth on one face of the film itself, so it says nothing of nucleation on another material. Its values are calculated, and use a measurement only where they say so. The precursor and the process may never have been tried, and volatility wasn't calculated. * marks an adsorbed species, (g) a gas and (s) a solid. Formulas show which atoms are joined, and no multiple bonds.", "caveat": "In rev-vdW-DF2's tests of this slab with Cl, CO and an adatom, a finer k-mesh than the energies' moved an energy of adsorption by up to 0.01 eV (0.7%), a wider cell (where the site was the same) by 0.010 eV (0.5%), and more held layers by 0.11 eV (5.8%), where the percentages are of those energies' mean size.", "series": ["Thermal ALD on Mo₅Si₃(110) with SiCl4 and then H2, in which the metal's precursor changes", "Thermal ALD on Mo₅Si₃(110) from Mo(N(CH3)2)4, in which the co-reactant changes", "Thermal ALD from Mo(N(CH3)2)4 and SiCl4 and then H2, in which the film or its face changes"], "conditions": "Mo(N(CH3)2)4 at 10 Pa for 2 s, then SiCl4 at 100 Pa for 10 s, then H2 at 100 Pa for 10 s, each followed by 5 s in vacuum.", "method": {"slab": "The slab was cut from the crystal at rev-vdW-DF2's lattice (a = 9.661, c = 4.905 Å), and is 6.8 Å thick, with its lowest 39% of atoms held and Si outermost. In rev-vdW-DF2 it had the lowest surface energy of 18 endings of 3 low-index faces that aren't polar, each in its smallest cell, at chemical potentials midway between those of the film's equilibria with its two neighbouring solids.", "dft": "Plane-wave PAW DFT in our DFT code. Each adsorbed fragment and each step was calculated alone on a slab about 11 to 14 Å wide. Learned potentials proposed poses and paths, and rev-vdW-DF2 gave the structures and the adsorbates' harmonic vibrations. r²SCAN+rVV10, optB88-vdW and RPBE are single points on those. optB88-vdW is close kin to rev-vdW-DF2, so their agreement shows little. RPBE has no dispersion, and can leave a molecule unbound on those structures, which acts as a false barrier to its landing, so its kinetics means little for bulky precursors.", "network": "The steps were listed by rule: the loss of each ligand, the scissions of small fragments, chosen transfers of H and of ligands, and the ways to volatile products. A step outside that list may be faster. A metal complex or silane that any of our cycles doses is taken only in the pose in which it lands, even where a step makes it on the face. Some have a form that is lower by 0.2 to about 2 eV, so such a step can be far too slow. A larger ligand breaks down only by the one or two routes that a rough search with the learned potential PET-MAD found easiest, and takes H in one order. That choice matters: for one Ru precursor, adding other cycles' carbon fragments cut the growth 7 to 600 times, and the precursor's own deposition thousands of times.", "rates": "Harmonic transition-state theory, on the adsorbates' own modes less a saddle's lowest, with those under 50 cm⁻¹ raised to that, and ideal gases with their full entropy. There's no tunnelling, and equivalent paths count once. Diffusion and a molecule's landing in its adsorbed state are assumed to have no barrier. An atom joins or leaves a solid, with no barrier, as a bare adatom. On a flat face a lone one usually lies well above the solid, so the last ligand may leave more easily at a real step or island. A metal atom can also do so with one of the face's O, as at a kink, and in a further run with one halogen. Either can give etching, which may or may not be real. Where DFT's layers of a compound film's own elements, or of Al or Zn, gather into islands, atoms also pass straight between those and the solids, which can speed etching as well as growth, though a step's values are a lone adatom's. Other atoms first have to leave theirs.", "simulation": "Our own mean-field rate equations, with 15 sites a nm² and nothing fitted to measurements, ran from the clean face for up to 100 cycles. Residues can go on building up for thousands, so even a growth that isn't marked as still changing may later fall, or stop. By-products never return, one with a metal, Si or B but no C or H leaves no faster than its vapour pressure in that functional allows (where it isn't also a reactant, and the calculated solids and 100 Pa of O2 can make it up; RPBE's is often many powers of ten above the others', and can give false etching), and the face keeps its structure. In a cycle, residues stay on top and block the face, and a solid that their chemical potentials favour is only noted. The precursor was also run by itself, on the steps that all its cycles on this face share, and once more with its metal's carbides, nitrides, oxides and phosphides free to grow and one atomic layer of the film within reach. Any carbon of its own can also become graphite, with no barrier, in a third such run, and in no other. In those three its own O, and its N except on a nitride, are crowded as its other fragments are. No other solid has a surface of its own, so the model can miss the growth of an oxide that ends a real window. The cycles ended sooner only where they repeated exactly, or were very slow to integrate. Any others are marked as still changing if their deposit varied by over 5% plus 0.005 atoms a nm² in the last 30, unless they swing. A swing's mean can depend on the time steps. The metal and each calculated compound of the film's two elements can grow, with no barrier to nucleation or to mixing, though a bare metal atom reaches a compound only through its pure solid, and one atomic layer of the earlier film can react in each cycle, or in the whole of a reactant's run by itself. Many windows rest on that depth. Si or B that nothing takes up stays adsorbed, so its dose limits itself by assumption. Bare foreign adatoms that are under 1e-20 a site name no solid, unless the face also holds islands of them, or bare carbon chains.", "crowding": "A fragment's binding weakens as in DFT's layers of it, or of one with the same two or more atoms other than H, and steeply beyond the densest, which a small cell can make too sharp for a large ligand. Any other, and NH3, is raised by the layer's spreading pressure times its van der Waals footprint, and if it's volatile by at most its binding. Any attraction in DFT's layers is left out, unless single atoms gather into islands. A gas with a calculated vapour pressure counts as volatile above 1e-4 Pa, a sharp switch that can itself start or stop the growth. Only this cycle's own layers lend their curves, so another cycle on this face may crowd the same fragment differently. A molecule that may lie on top of the layer takes almost no room, so one that evaporates slowly can pile up past a layer. A metal complex's saddle is raised as its reactants are, and any other by the mean of its two sides. There are no hydrogen bonds between unlike species, so NH3 and H2O are hindered too much. In 5678 of our rev-vdW-DF2 calculations of a fragment or a saddle in a layer of another, made after this rule was chosen, the mean rise was 0.52 eV, and 0.80 eV by this rule, whose mean error was 0.50 eV (77% of the rises' mean size). 40% of those layers were of O, CO, Cl or F, and 75% on pure metals. A full layer can jam, since a step's products need their whole size in it, which can give a false lack of growth. Growth can be very sensitive to those sizes: making one residue 7% smaller cut one cycle's a hundredfold, and giving fragments that differ only in H their own sizes, in place of one, moved some onsets by over 200 K, in several functionals alike. The model also assumes that H crowds only H, that bare metal atoms crowd only each other, that a co-reactant's own O, N, halogen, Si, B, Al or Zn species crowd only each other (but for O beside a halide or oxide precursor), and that all the rest crowd each other. In DFT's layers those groups do crowd each other. The assumption stands in for a real layer's defects and for reactions on top of it, so the groups' amounts can add up to more than a real face holds. One further run has a single group. Where a layer was calculated in two cells, and its lone fragment binds more strongly in the wider one than in the narrower, that gain is left out, as is any smaller repulsion."}, "checks_against_measurements": ["This model missed our pass mark against published processes (70% of each outcome right, and temperatures within 50 K, better than guessing their median and 75% in order). So did an earlier version, whose cases guided its changes. It ran at its own doses, on flat faces, and is fitted to no case, but wasn't built blind to any. Growth counted, self-limited or not, at any temperature that the paper tried, unless one foreign solid stayed favoured. The figures are rev-vdW-DF2's. Its new cases are too few for a pass. Of 6 processes that grew the metal, it grew it in 3, but all of those are just old cases with one more dose. In 6 that grew an oxide or a nitride, it grew no metal, but nothing else either. For 7 precursors, its temperatures of decomposition were a mean 219 K from the published ones (42% of the absolute temperature; +162 K with its sign), or 120 K (23%; +40 K) if their carbon can become graphite, against 85 K for guessing their median. Many of the published ones are only upper bounds, and one is disputed. On the old cases, which are no test of the changes, it grew the metal in 19 of the 24 that did (RPBE in 4, and rev-vdW-DF2 in 2 if every adsorbate crowds every other), and wrongly in 3 of the 11 that didn't. It was off by 78 K (16%; +58 K) in 18 lowest reported temperatures of growth, against 47 K for guessing, and by 267 K (50%; +255 K) in 8 of decomposition, or 126 K (24%; +37 K) with graphite, against 86 K. Temperatures outside 50 to 650 °C count as those ends, and without graphite 9 of the 15 precursors didn't decompose below 650 °C. Most of the processes that grew the metal burn the ligands of Ru, Rh or Ir, and none confirms the model's growth from a chloride, or of a silicide or an aluminide.", "The model also missed our pass mark on published processes for Co, Cu, Ni, Pt, W and four nitrides, with no silicide or aluminide among them. They were listed beforehand, but the model was then changed after runs on closely related cycles, and a few weren't calculated. In rev-vdW-DF2 it grew the metal in 13 of 15 that did (7 if every adsorbate crowds every other, and 4 in RPBE), though two of those were only a Cu precursor's own decomposition. The count stayed at 13 until more of nitrogen's steps were added, which made it 14, but that came after these results had been seen, so the gain is no test. It grew the metal in just 2 of 12 more that had been set aside as poorer tests. It grew a conducting nitride in 2 of 10 that did, and only from 450 °C. Of 28 that gave an oxide, another nitride or nothing, it wrongly grew the conductor in 11 (4 with that crowding), and nothing in 14. With O₂ or O₃ as the only co-reactant, all 12 processes of Co, Cu, Ni and W really gave oxides, but it gave the metal in 7. It was off by a mean 122 K (23% of the absolute temperature; +89 K with its sign) in 11 lowest reported temperatures of growth, most of all on the nitrides, against 79 K for guessing their median. In 11 temperatures of decomposition, many only bounds and none on Cu or Ni, it was off by 264 K (51%; +264 K), or 135 K (26%; +84 K) with graphite, against 66 K. Those figures count as 650 °C the 2 that didn't grow below that, and the 7 that didn't decompose (1 with graphite).", "Against the tabulated enthalpies of 26 whole reactions of 12 precursors (halides, carbonyls and RuO₄), for each molecule of precursor, the mean absolute error was 1.57 eV (47% of the mean size) in rev-vdW-DF2, 1.59 (47%) in r²SCAN+rVV10, 1.94 (57%) in optB88-vdW and 1.76 (52%) in RPBE. Every one was too far uphill in every method, so the methods' spread doesn't show this error. VASP repeated three of them in all but RPBE, and was a further 0.05 to 0.36 eV uphill (2% to 13% of the error). In rev-vdW-DF2, 93 differences between them of over 0.3 eV (5.1 on average) were 15% off, and 95% had the right sign. So rev-vdW-DF2 missed our pass mark (0.5 eV and 15%). For 3 that burn two precursors' ligands, the mean absolute error was 5.53 eV (8.9% of the mean size) in rev-vdW-DF2, 4.46 (7.1%) in r²SCAN+rVV10, 5.67 (9.1%) in optB88-vdW and 4.88 (7.8%) in RPBE. So rev-vdW-DF2 missed our pass mark (the same).", "Against 15 barriers of small molecules on Ru, Rh, Ir and NiAl, derived from measurements (three are those of functionals that match molecular beams, one of them RPBE), the mean absolute error was 0.41 eV (46% of the mean size) in rev-vdW-DF2, 0.50 (55%) in r²SCAN+rVV10, 0.35 (39%) in optB88-vdW and 0.16 (18%) in RPBE. On average rev-vdW-DF2 put the 7 from the gas 0.56 eV (77%) too low, the 5 splittings on the surface 0.29 eV (31%) too low and the 3 recombinations 0.28 eV (22%) too high. In rev-vdW-DF2, 29 differences between them of over 0.2 eV (0.87 on average) were 58% off, and 86% had the right sign. So rev-vdW-DF2 missed our pass mark (0.2 eV and 25%, with differences under 50% off and 85% right in sign). RPBE met it. Trends between faces are barely tested. No measured case had a halogen, a precursor or a large ligand, or was on Mo or a silicide.", "Against 9 binding energies of H, O and small molecules on Ru, Rh and Ir, derived from measurements, the mean absolute error was 0.33 eV (29% of the mean size) in rev-vdW-DF2, 0.49 (43%) in r²SCAN+rVV10, 0.33 (29%) in optB88-vdW and 0.29 (25%) in RPBE. In rev-vdW-DF2, all of them were too strong. RPBE's error is mostly that of NH₃ and two alkanes, which it binds too weakly or not at all. In rev-vdW-DF2, 7 differences between them of over 0.2 eV (0.61 on average) were 25% off, and 100% had the right sign. So rev-vdW-DF2 missed our pass mark (0.2 eV and 25%, with differences under 50% off and 85% right in sign). Trends between faces are barely tested. No measured case had a halogen, a precursor or a large ligand, or was on Mo or a compound."], "this_network": {"fragments": 78, "steps": {"with a saddle": 114, "with no saddle on their lowest proposed path": 2, "with an estimated top": 4, "dropped, since a fragment of theirs falls apart by itself": 1}, "layers": 18}, "how_steps_are_given": "Each functional's list is the reaction energy and the barrier (electronic, in eV), and log10 of the rate constant per second at 200, 300 and 400 °C. All are for the bare face, and count from reactants that lie apart, so crowding changes them. A rate is the constant times each reactant's coverage, and a landing's is for one site at its dose's pressure. The bonds and the prefactor are rev-vdW-DF2's, and the prefactor goes with the electronic barrier at 300 °C. The lists of fastest steps rank only scissions, chosen transfers and desorption, and not additions or most other reverse steps, which may be faster.", "cycle": {"simulation": "rev-vdW-DF2's at 175 °C", "outcome": "self-limited growth, off the film's composition, with solid C favoured", "its last cycle's balance for each Mo atom, to two figures, without traces but with side reactions, which an endless supply of gas can make huge": "0.98 Mo(N(CH3)2)4(g) → Mo(s) + 3.8 CH3NCH2(g) + 0.12 C2H4(g) + 0.14 HCN(g) + 2.1 H2(g)", "route": "One closed route along that cycle's net flows, for one unit of Mo. Others run beside it, so its net reaction needn't be the balance. On balance this route takes up no SiCl4 and H2.", "net": {"reaction": "Mo(N(CH3)2)4(g) → Mo(s) + 4 CH3NCH2(g) + 2 H2(g)", "electronic energy, and free energy at 200, 300 and 400 °C with each gas at 1 bar, in eV": {"rev-vdW-DF2": [3.22, -0.96, -1.69, -2.42], "r²SCAN+rVV10": [3.72, -0.46, -1.19, -1.92], "optB88-vdW": [3.36, -0.82, -1.55, -2.29], "RPBE": [2.34, -1.84, -2.57, -3.31]}, "agreement": "The functionals agree on the sign at 300 °C, where they differ by up to 1.38 eV, or 79% of its mean size.", "by_other_methods": {"about": "Enthalpy at 298 K, partly from measurement. The gases and the solid's free atoms are in each method, in Gaussians, with rev-vdW-DF2's vibrations. The atoms condense by their elements' measured enthalpies of sublimation (CRC Handbook, 2000), and a compound forms from its elements in rev-vdW-DF2. It has no spin–orbit coupling, whose lowering of a heavy atom would put deposition further downhill. No rate or simulation uses it. Against the tabulated enthalpies of 12 reductions of gaseous halides and oxides by H₂, the mean absolute error was 0.46 eV (20% of the mean size) in ωB97M-V, 0.55 (23%) in ωB97M(2) and 0.35 (15%) in CCSD(T). So ωB97M-V missed our pass mark (0.5 eV and 15%). On the 26 reactions by which the slabs' methods were checked, the mean absolute error was 0.72 eV (21% of the mean size) in ωB97M-V, 0.85 (25%) in ωB97M(2) and 0.32 (9.4%) in CCSD(T). On the 3 that burn ligands, the mean absolute error was 1.68 eV (2.7% of the mean size) in ωB97M-V, 1.68 (2.7%) in ωB97M(2) and 0.32 (2.1%) in CCSD(T) (on the 1 that gave a value). No scored case had Rh or Ir.", "enthalpy_at_25_°C_eV": {"CCSD(T)": 1.97, "ωB97M-V": 1.88, "ωB97M(2)": 2.33}}}, "doses": [{"dose": "Mo(N(CH3)2)4", "sum": "Mo(N(CH3)2)4(g) → Mo(N(CH3)2)* + 3 CH3NCH2(g) + 3/2 H2(g)", "steps": [{"step": "Mo(N(CH3)2)4(g) → Mo(N(CH3)2)4*", "rev-vdW-DF2": [-2.48, 0.0, 3.7, 3.6, 3.6], "r²SCAN+rVV10": [-2.72, 0.0, 3.7, 3.6, 3.6], "optB88-vdW": [-2.58, 0.0, 3.7, 3.6, 3.6], "RPBE": [0.01, 0.01, -6.3, -6.0, -5.7]}, {"step": "Mo(N(CH3)2)4* → Mo(N(CH3)2)3* + N(CH3)2*", "note": "Its lowest proposed path had no saddle. Any further barrier is the height of a pose on that path over the lowest one.", "rev-vdW-DF2": [-1.63, 9.1, 9.6, 9.9], "r²SCAN+rVV10": [-1.6, 0.05, 11.4, 11.5, 11.6], "optB88-vdW": [-1.4, 0.32, 8.6, 9.2, 9.6], "RPBE": [-0.83, 0.44, 7.3, 8.1, 8.7], "log10_prefactor": 12.0}, {"step": "Mo(N(CH3)2)3* → Mo(N(CH3)2)2* + N(CH3)2*", "rev-vdW-DF2": [-1.16, 0.05, 11.4, 11.6, 11.7], "r²SCAN+rVV10": [-1.22, 0.02, 11.8, 11.9, 12.0], "optB88-vdW": [-1.21, 0.0, 12.0, 12.1, 12.1], "RPBE": [-1.48, 0.0, 13.0, 13.1, 13.1], "bonds_at_the_saddle": "Mo–N 2.68 Å", "log10_prefactor": 12.1}, {"step": "Mo(N(CH3)2)2* → Mo(CH3NCH2)(N(CH3)2)* + H*", "times": "3", "rev-vdW-DF2": [-0.5, 0.58, 7.9, 8.8, 9.4], "r²SCAN+rVV10": [-0.48, 0.65, 7.2, 8.2, 8.9], "optB88-vdW": [-0.49, 0.64, 7.3, 8.3, 9.0], "RPBE": [-0.46, 0.64, 7.3, 8.3, 9.0], "bonds_at_the_saddle": "C–H 1.59 Å", "log10_prefactor": 13.9}, {"step": "Mo(CH3NCH2)(N(CH3)2)* → Mo(N(CH3)2)* + CH3NCH2*", "times": "3", "rev-vdW-DF2": [-0.23, 2.5, 4.4, 5.7], "r²SCAN+rVV10": [-0.32, 1.04, 2.2, 4.1, 5.5], "optB88-vdW": [-0.23, 1.03, 2.3, 4.2, 5.6], "RPBE": [-0.38, 0.97, 2.9, 4.8, 6.0], "bonds_at_the_saddle": "Mo–N 2.66 Å", "log10_prefactor": 13.3}, {"step": "Mo(N(CH3)2)* + N(CH3)2* → Mo(N(CH3)2)2*", "times": "2", "rev-vdW-DF2": [0.45, 0.98, 2.9, 4.7, 6.0], "r²SCAN+rVV10": [0.46, 1.01, 2.6, 4.5, 5.8], "optB88-vdW": [0.49, 0.96, 3.2, 5.0, 6.2], "RPBE": [0.73, 0.85, 4.4, 5.9, 7.0], "bonds_at_the_saddle": "Mo–N 3.44 Å", "log10_prefactor": 13.4}, {"step": "CH3NCH2* → CH3NCH2(g)", "times": "3", "rev-vdW-DF2": [2.3, 2.3, -5.1, -1.0, 1.9], "r²SCAN+rVV10": [2.45, 2.45, -6.7, -2.4, 0.7], "optB88-vdW": [2.28, 2.28, -4.9, -0.9, 2.0], "RPBE": [1.19, 1.19, 6.8, 8.8, 10.2], "log10_prefactor": 19.2}, {"step": "2 H* → H2*", "times": "3/2", "note": "Its top is the highest of several saddles.", "rev-vdW-DF2": [1.01, 1.18, 2.1, 4.3, 6.0], "r²SCAN+rVV10": [1.17, 1.29, 0.9, 3.4, 5.2], "optB88-vdW": [0.96, 1.14, 2.5, 4.7, 6.3], "RPBE": [0.86, 1.11, 2.8, 5.0, 6.5], "bonds_at_the_saddle": "H–H 0.76 Å", "log10_prefactor": 14.8}, {"step": "H2* → H2(g)", "times": "3/2", "rev-vdW-DF2": [0.06, 0.06, 11.4, 11.4, 11.3], "r²SCAN+rVV10": [0.05, 0.05, 11.5, 11.4, 11.4], "optB88-vdW": [0.07, 0.07, 11.3, 11.2, 11.2], "RPBE": [-0.01, 0.0, 12.2, 12.0, 11.8], "log10_prefactor": 11.9}]}, {"dose": "SiCl4", "sum": "Mo(N(CH3)2)* → Mo(s) + CH3NCH2(g) + 1/2 H2(g)", "steps": [{"step": "Mo(N(CH3)2)* → Mo* + N(CH3)2*", "rev-vdW-DF2": [0.37, 1.36, -2.0, 0.5, 2.2], "r²SCAN+rVV10": [0.41, 1.45, -3.0, -0.3, 1.6], "optB88-vdW": [0.38, 1.36, -2.1, 0.5, 2.2], "RPBE": [0.8, 1.55, -4.0, -1.2, 0.8], "bonds_at_the_saddle": "Mo–N 3.36 Å", "log10_prefactor": 12.5}, {"step": "Mo* → Mo(s)", "reaction_energy_eV": {"rev-vdW-DF2": -1.62, "r²SCAN+rVV10": -1.6, "optB88-vdW": -1.6, "RPBE": -1.41}}, {"step": "Mo(N(CH3)2)* + N(CH3)2* → Mo(N(CH3)2)2*", "values": "as above"}, {"step": "Mo(N(CH3)2)2* → Mo(CH3NCH2)(N(CH3)2)* + H*", "values": "as above"}, {"step": "Mo(CH3NCH2)(N(CH3)2)* → Mo(N(CH3)2)* + CH3NCH2*", "values": "as above"}, {"step": "CH3NCH2* → CH3NCH2(g)", "values": "as above"}, {"step": "2 H* → H2*", "times": "1/2", "values": "as above"}, {"step": "H2* → H2(g)", "times": "1/2", "values": "as above"}]}]}, "competing_reactions": {"fastest_steps_of_each_reactant_and_ligand": {"Mo(N(CH3)2)4*": [{"step": "Mo(N(CH3)2)4* → Mo(N(CH3)2)3* + N(CH3)2*", "values": "as above"}, {"step": "Mo(N(CH3)2)4* → Mo(CH3NCH2)(N(CH3)2)3* + H*", "rev-vdW-DF2": [-0.48, 0.99, 4.1, 5.7, 6.8], "r²SCAN+rVV10": [-0.49, 1.07, 3.3, 5.0, 6.2], "optB88-vdW": [-0.29, 1.05, 3.5, 5.2, 6.4], "RPBE": [0.35, 1.17, 2.2, 4.1, 5.5], "bonds_at_the_saddle": "C–H 1.61 Å", "log10_prefactor": 14.4}, {"step": "Mo(N(CH3)2)4* → Mo(N(CH3)2)4(g)", "rev-vdW-DF2": [2.48, 2.48, -3.5, 0.8, 3.9], "r²SCAN+rVV10": [2.72, 2.72, -6.1, -1.3, 2.0], "optB88-vdW": [2.58, 2.58, -4.6, -0.1, 3.1], "RPBE": [-0.01, 0.0, 13.0, 13.1, 13.1], "log10_prefactor": 22.6}], "SiCl4*": [{"step": "SiCl4* → SiCl4(g)", "rev-vdW-DF2": [0.4, 0.4, 12.0, 12.6, 12.9], "r²SCAN+rVV10": [0.43, 0.43, 11.8, 12.3, 12.7], "optB88-vdW": [0.51, 0.51, 10.8, 11.6, 12.1], "RPBE": [-0.22, 0.0, 13.0, 13.1, 13.1], "log10_prefactor": 16.1}, {"step": "SiCl4* → SiCl3* + Cl*", "rev-vdW-DF2": [-1.62, 0.53, 6.7, 7.7, 8.4], "r²SCAN+rVV10": [-1.55, 0.66, 5.3, 6.6, 7.4], "optB88-vdW": [-1.54, 0.58, 6.2, 7.2, 8.0], "RPBE": [-0.87, 0.86, 3.2, 4.8, 5.9], "bonds_at_the_saddle": "Si–Cl 2.23 Å", "log10_prefactor": 12.3}], "H2*": [{"step": "H2* → H2(g)", "values": "as above"}, {"step": "H2* → 2 H*", "note": "Its top is the highest of several saddles.", "rev-vdW-DF2": [-1.01, 0.17, 9.3, 9.6, 9.8], "r²SCAN+rVV10": [-1.17, 0.12, 9.8, 10.1, 10.2], "optB88-vdW": [-0.96, 0.18, 9.2, 9.5, 9.8], "RPBE": [-0.86, 0.25, 8.5, 8.9, 9.2], "bonds_at_the_saddle": "H–H 0.76 Å", "log10_prefactor": 11.1}], "N(CH3)2*": [{"step": "N(CH3)2* → CH3NCH2* + H*", "rev-vdW-DF2": [-0.28, 1.46, -1.0, 1.5, 3.2], "r²SCAN+rVV10": [-0.34, 1.46, -1.1, 1.4, 3.2], "optB88-vdW": [-0.23, 1.58, -2.3, 0.4, 2.3], "RPBE": [-0.11, 1.4, -0.4, 2.0, 3.7], "bonds_at_the_saddle": "C–H 1.42 Å", "log10_prefactor": 14.3}]}, "the_precursor_alone": {"about": "One dose and purge of the precursor on the clean face at 400 °C, in rev-vdW-DF2's simulation.", "gases_given_off_less_taken_up_per_nm2": {"CH3NCH2(g)": 460, "H2(g)": 320, "Mo(N(CH3)2)4(g)": -130, "HCN(g)": 42, "C2H2(g)": 18, "C2H4(g)": 0.43}, "left_on_each_nm2": {"CHC*": 2.0, "CH*": 0.15, "C*": 0.15, "CN*": 0.14, "C2*": 0.11}, "one_of_its_routes": "Mo(N(CH3)2)4(g) → Mo(s) + 4 CH3NCH2(g) + 2 H2(g)", "steps": [{"step": "Mo(N(CH3)2)4(g) → Mo(N(CH3)2)4*", "values": "as above"}, {"step": "Mo(N(CH3)2)4* → Mo(N(CH3)2)3* + N(CH3)2*", "values": "as above"}, {"step": "Mo(N(CH3)2)3* → Mo(N(CH3)2)2* + N(CH3)2*", "values": "as above"}, {"step": "Mo(N(CH3)2)2* → Mo(CH3NCH2)(N(CH3)2)* + H*", "times": "4", "values": "as above"}, {"step": "Mo(CH3NCH2)(N(CH3)2)* → Mo(N(CH3)2)* + CH3NCH2*", "times": "4", "values": "as above"}, {"step": "Mo(N(CH3)2)* → Mo* + N(CH3)2*", "values": "as above"}, {"step": "Mo(N(CH3)2)* + N(CH3)2* → Mo(N(CH3)2)2*", "times": "3", "values": "as above"}, {"step": "CH3NCH2* → CH3NCH2(g)", "times": "4", "values": "as above"}, {"step": "2 H* → H2*", "times": "2", "values": "as above"}, {"step": "H2* → H2(g)", "times": "2", "values": "as above"}, {"step": "Mo* → Mo(s)", "values": "as above"}]}, "by_thermodynamics": {"about": "Each reactant's most favourable overall reaction by itself or with the film, whatever its rate, among the calculated solids and this network's gases, by rev-vdW-DF2's free energy at 300 °C.", "Mo(N(CH3)2)4": {"reaction": "11/7 Mo5Si3(s) + Mo(N(CH3)2)4(g) → 6/7 MoSi2(s) + Si3N4(s) + 8 MoC(s) + 12 H2(g)", "electronic energy, and free energy at 200, 300 and 400 °C with each gas at 1 bar, in eV": {"rev-vdW-DF2": [-5.93, -13.85, -14.94, -16.07], "r²SCAN+rVV10": [-5.42, -13.34, -14.43, -15.56], "optB88-vdW": [-6.25, -14.17, -15.27, -16.4], "RPBE": [-1.61, -9.53, -10.62, -11.75]}, "agreement": "The functionals agree on the sign at 300 °C, where they differ by up to 4.65 eV, or 34% of its mean size."}, "SiCl4": "none", "H2": "none"}, "decomposition_in_the_gas": {"method": "Single points in Gaussian bases in our DFT code, on PBE0-D3(BJ) structures, for the single steps that a search with the learned potential OrbMol-v2 found likeliest. Saddles have transition-state theory's rates, and bonds that break without one a ceiling, from rejoining at every collision. The rates are for 10 Pa of the vapour in 100 Pa of N2, and are forward ones alone, so less is lost where the products rejoin. Surfaces, chains and routes of several steps aren't counted, and can be far faster. Against 5 measured rates of silanes' and aluminium alkyls' eliminations at high pressure, the rates were off by a mean factor of 18.1 in ωB97M-V, 19.8 in PBE0-D3(BJ) and 86.0 in r²SCAN-D4. As free-energy barriers, in ωB97M-V, 8 differences between them of over 0.2 eV (0.68 on average) were 29% off, and 100% had the right sign. So ωB97M-V missed our pass mark (tenfold, with differences under 50% off and 85% right in sign). No transition metal's rate was checked, nor the slowing at low pressure. These rates aren't in the simulation.", "Mo(N(CH3)2)4": {"fastest_at_400_°C": "Mo(N(CH3)2)4 → Mo(N(CH3)2)3(CH3N) + CH3", "log10 of a ceiling on the calculated channels' forward rate per second at 200, 300 and 400 °C": {"ωB97M-V": [-1.0, 2.5, 5.1], "PBE0-D3(BJ)": [0.7, 4.1, 6.2], "r²SCAN-D4": [4.8, 6.6, 6.8], "ωB97M(2)": [0.7, 4.1, 6.2]}}, "SiCl4": {"fastest_at_400_°C": "SiCl4 → SiCl3 + Cl", "log10 of a ceiling on the calculated channels' forward rate per second at 200, 300 and 400 °C": {"ωB97M-V": [-33.7, -25.2, -19.3], "PBE0-D3(BJ)": [-31.8, -23.6, -18.0], "r²SCAN-D4": [-31.6, -23.5, -17.9], "ωB97M(2)": [-33.3, -24.9, -19.1], "CCSD(T)": [-32.7, -24.4, -18.6]}}, "H2": {"fastest_at_400_°C": "H2 → 2 H", "log10 of a ceiling on the calculated channels' forward rate per second at 200, 300 and 400 °C": {"ωB97M-V": [-39.8, -31.6, -25.8], "PBE0-D3(BJ)": [-38.0, -30.1, -24.5], "r²SCAN-D4": [-39.4, -31.3, -25.6], "ωB97M(2)": [-39.8, -31.6, -25.8], "CCSD(T)": [-40.2, -31.9, -26.1]}}}}, "simulated_growth": {"about": "Simulated every 25 °C. Growth is the metal's atoms a nm² in the last cycle, and counts from 0.15. It's unlimited, as in chemical vapour deposition, if it's over 30 or if a dose of the precursor by itself still deposits over a quarter as much after 200 to 1,900 s of it, on the shared steps, which lack any traps or routes that this cycle's add. That deposit may then still be changing, by tenfold or more. What one reactant deposits otherwise is named at about that share, and etching is a net loss of the metal. Such rates assume an endless supply of gas. Self-limited growth needn't be saturated, since the cycle may clear the residues that stop a reactant by itself. A window is where growth is self-limited, the metal's share of the deposit is within 9 at.% of the film's, the precursor doesn't go on depositing with its residues, and no foreign solid is named. One is named only if it's favoured at the end of every dose (in unlimited growth, of the precursor's), among the elements and the incomplete set of compounds, nearly all binary, that were calculated. The face also has to hold over one atom a nm² of each of its foreign elements, even if only in whole ligands, so a solid may be favoured within a window too. Of several, the one that gains most for each of its atoms is named, though another may be more stable. Wherever growth passed those tests as self-limited, up to five cycles were also run with the precursor's dose 100 times as long, and likewise with that of any co-reactant with Al or Zn. The precursor's part of a deposit is its metal, and that co-reactant's is all the rest. Unless that part was then under 4.5 atoms a nm², or under 7.5 times the usual growth, whole runs followed with the dose 10 and 100 times as long, and one that swings gives its mean. A rise from one length to the next is steep if each usual dose's length adds over 0.15 atoms a nm², and over a quarter of the usual growth. Growth doesn't count as self-limited where that part passes 45 atoms a nm² (80 for the precursor on a metal, with a co-reactant of Si or B, or with one of Al or Zn where the precursor alone deposits under 0.15) with or after a steep rise, even if it then levels off. Where the hundredfold dose gave under 45, but over 13.5 and over 22.5 times the usual growth, a dose 1,000 times as long was run too, which counts only if its own rise is steep. All those runs start from the clean face, which a longer dose can poison sooner, so a rise can be missed. The amounts are given up to 400 °C, and not for the further runs. All four functionals put every checked deposition from a halide, a carbonyl or RuO4 too far uphill, by about half of its enthalpy's mean size, so a lack of growth, or etching, may be false even where they agree.", "doubt": "Any metal from the precursor by itself grows at this compound face's rates, though it would soon cover the face, so such growth may be false. The precursor's carbon has no sink in the model's main runs, so any that stays shuts the face, and limits the growth by assumption. A lack of deposition by the precursor alone, or a window's upper end, is therefore no sign that it's stable. In the other limit, if its carbon can also become graphite with no barrier, which may be too easy, the precursor alone first goes on depositing at 200 °C in rev-vdW-DF2. Only bare C atoms and chains become graphite, so any other fragments can jam the face, and delay that by over 100 K.", "rev-vdW-DF2": {"°C": [100, 150, 200, 250, 300, 350, 400], "Mo in a cycle": [0, 0.026, 0.49, 3.0, 14, 49], "Si in a cycle": [0, 0, 0, 0, 0.0068, 0.037, 0.2], "Mo from the precursor alone, with no sink for its carbon": [0, 0.005, 0.17, 0.97, 9.0, 44, 120], "the same if its residues can form solids": [0, 0.005, 0.21, 1.9, 19, 110, 470], "Mo from the precursor alone, if its residues can form solids, and its carbon graphite, with no barrier": [0, 0.005, 0.21, 1.9, 19, 110, 480], "still_changing_in_the_last_cycle": "200 to 225 °C", "C left in broken ligands by its first dose": [5.7, 0.22, 0.87, 3.6, 4.6, 4.7, 4.7], "at_150_°C_where_the_cycles_give_no_growth": {"left_on_each_nm2": {"Mo(N(CH3)2)*": 4.0, "Cl*": 3.0, "H*": 0.36, "CH*": 0.099}, "most_limiting_step": "Mo(N(CH3)2)* → Mo* + N(CH3)2*, in the dose and purge of SiCl4. Its barrier on the bare face is 1.36 eV. Made ten times faster both ways, it raises the growth a few cycles later from 0.026 to 0.21, the most of 11 tried that pile up no residue. Over the last 20 of 200 more cycles the mean growth is 0.13 with that haste, and 0.026 without. It makes a bare adatom, which real growth may not need."}}, "r²SCAN+rVV10": {"°C": [100, 150, 200, 250, 300, 350, 400], "Mo in a cycle": [0, 0, 0.12, 0.83, 1.2, 28, 170], "Si in a cycle": [0, 0, 0, 0, 0, 0.0098, 0.061], "Mo from the precursor alone, with no sink for its carbon": [0, 0, 0.032, 0.39, 1.6, 24, 170], "the same if its residues can form solids": [0, 0, 0.032, 0.67, 6.2, 46, 290], "Mo from the precursor alone, if its residues can form solids, and its carbon graphite, with no barrier": [0, 0, 0.032, 0.67, 6.2, 46, 290], "still_changing_in_the_last_cycle": "225 to 300 °C", "C left in broken ligands by its first dose": [3.7, 0.17, 0.078, 0.92, 4.3, 4.5, 4.5], "at_200_°C_where_the_cycles_give_no_growth": {"left_on_each_nm2": {"Cl*": 3.0, "Mo(N(CH3)2)*": 2.8, "N*": 1.6, "NH*": 0.94}, "most_limiting_step": "Mo(N(CH3)2)* → Mo* + N(CH3)2*, in the dose and purge of H2. Its barrier on the bare face is 1.45 eV. Made ten times faster both ways, it raises the growth a few cycles later from 0.12 to 0.46, the most of 22 tried that pile up no residue. Over the last 20 of 200 more cycles the mean growth is 0.17 with that haste, and 0.11 without. It makes a bare adatom, which real growth may not need."}}, "optB88-vdW": {"°C": [100, 150, 200, 250, 300, 350, 400], "Mo in a cycle": [0, 0.025, 0.47, 2.2, 13, 57], "Si in a cycle": [0, 0, 0, 0, 0.0054, 0.027, 0.14], "Mo from the precursor alone, with no sink for its carbon": [0, 0, 0.18, 0.51, 6.7, 57], "the same if its residues can form solids": [0, 0, 0.21, 0.58, 8.9, 80, 310], "Mo from the precursor alone, if its residues can form solids, and its carbon graphite, with no barrier": [0, 0, 0.21, 0.58, 8.9, 80, 310], "atoms a nm² in a cycle with longer doses of Mo(N(CH3)2)4": {"250 °C": {"times as long": [1, 10, 100], "Mo": [2.2, 8.2, 82]}, "275 °C": {"times as long": [1, 10, 100], "Mo": [5.6, 36, 360]}}, "still_changing_in_the_last_cycle": "200 to 225 °C", "C left in broken ligands by its first dose": [4.8, 0.16, 0.62, 3.0, 4.2, 4.0, 3.7], "at_150_°C_where_the_cycles_give_no_growth": {"left_on_each_nm2": {"Mo(N(CH3)2)*": 3.9, "Cl*": 3.0, "CH*": 0.17, "H*": 0.16}, "most_limiting_step": "Mo(N(CH3)2)* → Mo* + N(CH3)2*, in the dose and purge of SiCl4. Its barrier on the bare face is 1.36 eV. Made ten times faster both ways, it raises the growth a few cycles later from 0.025 to 0.2, the most of 15 tried that pile up no residue. Over the last 20 of 200 more cycles the mean growth is 0.17 with that haste, and 0.025 without. It makes a bare adatom, which real growth may not need."}}, "RPBE": {"°C": [100, 150, 200, 250, 300, 350, 400], "Mo in a cycle": [0, 0, 0, 0, 0, 0, 0], "Si in a cycle": [0, 0, 0, 0, 0, 0, 0], "Mo from the precursor alone, with no sink for its carbon": [0, 0, 0, 0, 0, 0, 0], "Mo from the precursor alone, if its residues can form solids, and its carbon graphite, with no barrier": [0, 0, 0, 0, 0, 0, 0], "C left in broken ligands by its first dose": [0, 0, 0, 0, 0, 0, 0], "at_400_°C_where_the_cycles_give_no_growth": {"left_on_each_nm2": {}, "most_limiting_step": "SiCl4* → SiCl3* + Cl*, in the dose and purge of SiCl4. Its barrier on the bare face is 0.86 eV. Made ten times faster both ways, it raises the growth a few cycles later from 1.4e-08 to 1.2e-07, the most of 17 tried that pile up no residue. Over the last 20 of 200 more cycles the mean growth is 9.4e-08 with that haste, and 1.3e-08 without."}}, "rev-vdW-DF2, if every adsorbate crowds every other": {"50 to 75 °C": "no growth of Mo5Si3", "100 to 150 °C": "no growth of Mo5Si3, with solid C favoured", "175 °C": "self-limited growth, off the film's composition, with solid C favoured", "200 to 225 °C": "unlimited growth, off the film's composition, with solid C favoured", "250 to 275 °C": "unlimited growth, off the film's composition, with solid C favoured; the precursor by itself deposits more if its residues can form Mo2N", "300 °C": "unlimited growth, off the film's composition, with solid C favoured; the precursor by itself deposits more if its residues can form Mo2C", "325 to 450 °C": "unlimited growth, off the film's composition, with solid C favoured", "475 to 500 °C": "unlimited growth, off the film's composition, with solid C favoured; the precursor by itself deposits more if its residues can form Mo2C", "525 to 575 °C": "unlimited growth, off the film's composition, with solid C favoured; the precursor by itself deposits more if its residues can form MoC", "600 to 650 °C": "unlimited growth, off the film's composition, with solid C favoured"}, "rev-vdW-DF2, if a metal atom can join or leave the film with one halogen, as at a kink": {"50 °C": "no growth of Mo5Si3", "75 °C": "no growth of Mo5Si3, with solid Si3N4 favoured", "100 to 150 °C": "no growth of Mo5Si3, with solid C favoured", "175 °C": "self-limited growth, off the film's composition, with solid C favoured", "200 to 275 °C": "unlimited growth, off the film's composition, with solid C favoured; the precursor by itself deposits more if its residues can form MoC", "300 to 400 °C": "unlimited growth, off the film's composition, with solid C favoured; the precursor by itself deposits more if its residues can form Mo2C", "425 to 650 °C": "unlimited growth, off the film's composition, with solid C favoured; the precursor by itself deposits more if its residues can form MoC"}}, "one_simulated_cycle": {"about": "Cycle 100 of rev-vdW-DF2's simulation at 175 °C, on each nm². Only the largest amounts are given.", "doses": [{"dose": "Mo(N(CH3)2)4", "gases_given_off_less_taken_up": {"CH3NCH2(g)": 0.51, "H2(g)": 0.18, "Mo(N(CH3)2)4(g)": -0.16}, "left_after_its_purge": {"Mo(N(CH3)2)*": 3.2, "Cl*": 3.0, "N*": 1.3, "CH*": 0.38, "NH*": 0.22, "H*": 0.11}, "change_in_solids": {"Mo(s)": 0.032}}, {"dose": "SiCl4", "gases_given_off_less_taken_up": {"H2(g)": 0.18, "CH3NCH2(g)": 0.058}, "left_after_its_purge": {"Cl*": 3.0, "Mo(N(CH3)2)*": 3.0, "N*": 1.4, "CH*": 0.39, "Mo(CH3NCH2)*": 0.26, "NH*": 0.14}, "change_in_solids": {"Mo(s)": 0.065}}, {"dose": "H2", "gases_given_off_less_taken_up": {"CH3NCH2(g)": 0.042, "H2(g)": -0.022, "HCN(g)": 0.021, "C2H4(g)": 0.019}, "left_after_its_purge": {"Cl*": 3.0, "Mo(N(CH3)2)*": 2.8, "N*": 1.2, "CH*": 0.37, "Mo(CH3NCH2)*": 0.36, "NH*": 0.31}, "change_in_solids": {"Mo(s)": 0.065}}], "atoms_still_piling_up_in_each_cycle": {"N": 0.0076}}, "simulated_window_up_to_400_°C": {"rev-vdW-DF2": "none", "r²SCAN+rVV10": "none", "optB88-vdW": "none", "RPBE": "none", "agreement": "No functional has one.", "rev-vdW-DF2, if every adsorbate crowds every other": "none", "rev-vdW-DF2, if a metal atom can join or leave the film with one halogen, as at a kink": "none", "self-limited growth, without the window's other conditions": {"rev-vdW-DF2": "175 °C", "r²SCAN+rVV10": "none", "optB88-vdW": "175 °C", "RPBE": "none"}}}